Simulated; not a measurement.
{"formula": "Ba2V2Te2O11", "space_group": "P2_1/m", "property": "an insulator's quasiparticle gap, with spin–orbit coupling", "method": {"name": "G₀W₀ with spin–orbit coupling, starting from the crystal as relaxed in r²SCAN", "program": "dft", "run_in": "G₀W₀ with spin–orbit coupling", "as_run": ["G₀W₀ from r²SCAN, by the DFT code, on the structure that r²SCAN relaxed in the DFT code, with the screening's full dependence on frequency and without phonons. Each band edge is then moved as spin–orbit coupling moves it in r²SCAN."], "by_quantity": ["band gap, least direct gap: G₀W₀ from r²SCAN, plus r²SCAN's shift by spin–orbit coupling"], "in_general": "One step of many-body perturbation theory corrects the band edges, usually r²SCAN's. With elements beyond Ni, each then moves as spin–orbit coupling moves it in r²SCAN. Excitons and phonons are left out. On 23 heavy-atom crystals it missed measured gaps by 0.2 eV on average and 0.9 at worst, mostly too wide. Beyond those, CsF's was 0.8 too narrow. Those tests extrapolated the basis, where this calculation takes the DFT code's correction for it, and their errors needn't hold where compact d or f levels form a band edge. The DFT code calculates the quasiparticle levels, and r²SCAN's with and without the coupling. Our own scripts extrapolate the first in k-points, apply the DFT code's correction for the incomplete basis, interpolate them onto the crystal's denser bands, and add the coupling's effect.", "caveats": ["No parameter was fitted to measurement, but r²SCAN is G₀W₀'s usual start here because it came nearest to measured gaps in tests, which may have included this crystal."]}, "notes": ["G₀W₀ from r²SCAN, by the DFT code, on the structure that r²SCAN relaxed in the DFT code, with the screening's full dependence on frequency and without phonons. Each band edge is then moved as spin–orbit coupling moves it in r²SCAN."], "caution": "Some of these results are doubtful; see the notes after them.", "values": {"band_gap_by_G₀W₀_plus_r²SCAN's_shift_by_spin–orbit_coupling_in_eV": 5.19, "least_direct_gap_by_G₀W₀_plus_r²SCAN's_shift_by_spin–orbit_coupling_in_eV": 5.19, "excess_of_the_least_direct_gap_over_the_band_gap_by_G₀W₀_plus_r²SCAN's_shift_by_spin–orbit_coupling_in_eV": 0}, "structure": {"cell": {"a": 7.525, "b": 7.684, "c": 9.629, "beta": 93.81}, "sites": [["Ba", "2e", 0.1313, 0.25, 0.3556], ["Ba", "2e", 0.8662, 0.25, 0.9275], ["V", "2e", 0.3887, 0.25, 0.0754], ["V", "2e", 0.6854, 0.25, 0.5131], ["Te", "4f", 0.289, 0.0359, 0.7382], ["O", "2e", 0.1959, 0.25, 0.6464], ["O", "2e", 0.3385, 0.25, 0.8896], ["O", "2e", 0.4846, 0.25, 0.4346], ["O", "2e", 0.6145, 0.25, 0.1175], ["O", "2e", 0.6787, 0.25, 0.6832], ["O", "4f", 0.082, 0.5195, 0.8195], ["O", "4f", 0.1949, 0.5676, 0.5507], ["O", "4f", 0.2957, 0.0751, 0.1422]], "relaxed_in": "r²SCAN", "starting_structure": "a measured one from the Crystallography Open Database"}, "notes_on_the_results": {"notes": ["Band gap in G₀W₀, with spin–orbit coupling: 5.19 eV, direct, at the zone-boundary point k = (0.5, 0, −0.5). Other k-points, in another valley or along a flat band, lie so near an edge in energy that whether the gap is direct is too close to tell. Taken at face value, the valence band is 0.03 eV lower at the zone-boundary point k = (0.5, 0, 0) than at the zone-boundary point k = (0.5, 0, −0.5), and the conduction band is 0.04 eV higher at the zone-boundary point k = (0, 0, 0.5) than at the zone-boundary point k = (0.5, 0, −0.5). Here k is in the reciprocal axes of the conventional cell. Without the coupling the band gap is 5.19 eV. The steps and the error that follow are of that gap.", "In r²SCAN, G₀W₀'s two edge states lie 3.57 eV apart. The quasiparticles' weights Z are 0.76 at the top and 0.75 at the bottom.", "Convergence: 12 k-points, with the screening and the empty bands cut off at 100 eV, give an unconverged 5.47 eV between the final edge states. Extrapolating the mesh, from 4 and 12 points, changes that by −0.01 eV. The DFT code's own correction for the incomplete basis, taken from two further runs on that finer mesh, one without it and one with it and with the program's own choice of bands and screening cutoff, changes those states' separation by −0.27 eV. An edge lies between the mesh's points, where the correction is interpolated. The numerical error is about ±0.25 eV, mostly from the basis. That error's share from the basis isn't measured for this crystal, but is taken as 40% of the correction, and at least 0.25 eV.", "The compact d levels of V converge very slowly with the basis in GW, so where they form a band edge, the gap rests on the DFT code's correction for that basis, and may be off by a few tenths of an eV. But its accuracy isn't established for V, where the error may be larger."], "on_the_method": {"caveats": ["The compact d levels of V converge very slowly with the basis in GW, so where they form a band edge, the gap rests on the DFT code's correction for that basis, and may be off by a few tenths of an eV. But its accuracy isn't established for V, where the error may be larger.", "An edge lies between the mesh's points, where the correction is interpolated. The numerical error is about ±0.25 eV, mostly from the basis. That error's share from the basis isn't measured for this crystal, but is taken as 40% of the correction, and at least 0.25 eV."], "uncertainty_of_the_calculation": {"band gap": "0.25 eV"}}}, "run_times": {"this_calculation": ["G₀W₀@r²SCAN quasiparticle energies with their ground state (34 atoms, 4 k-points, 1,405 bands, 100 eV screening cutoff): 69 s on 16 vCPUs (Intel Xeon).", "G₀W₀@r²SCAN quasiparticle energies with their ground state (34 atoms, 12 k-points, 1,405 bands, 100 eV screening cutoff): 38 s on 60 vCPUs (AMD EPYC).", "G₀W₀@r²SCAN quasiparticle energies without the basis correction, with their ground state (34 atoms, 12 k-points, 1,405 bands, 100 eV screening cutoff): 3.5 min on 16 vCPUs (Intel Xeon).", "G₀W₀@r²SCAN quasiparticle energies with the basis correction, with their ground state (34 atoms, 12 k-points, 874 bands, 101 eV screening cutoff): 3.3 min on 16 vCPUs (Intel Xeon).", "r²SCAN single point with band energies (34 atoms, 3×3×3 k-mesh, bands at 3 k-points): 7 s on 16 vCPUs (AMD EPYC).", "r²SCAN+SOC single point with band energies (34 atoms, 3×3×3 k-mesh, with a search for the band edges over many further k-points): 32 s on 16 vCPUs (AMD EPYC).", "Together these used 2.9 vCPU-hours."]}}